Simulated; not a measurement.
{"formula": "Bi2Sn3S8", "space_group": "C2/m", "property": "band gap under pressure", "method": {"name": "r²SCAN+rVV10, from cells of slightly less and more volume with the shape and atoms relaxed, at 0 K", "program": "dft", "known_error": "In our tests of r²SCAN on nine mostly stiff crystals without moments, the gap's dE/d ln V was on average 1.0 eV from the measured one and its dE/dP 7 meV per GPa, though a soft crystal's error per GPa can be many times that."}, "notes": ["The slopes leave out spin–orbit coupling, which can change them.", "The remaining notes are on the crystal's structure and ground state.", "Without spin–orbit coupling, the gap in r²SCAN+rVV10 of a compound of Pb, Bi or Po can be far wider than the real one, as it is in PbTe and Bi₂Te₃."], "caution": "Some of these results are doubtful; see the notes after them.", "values": {"gap_slope_with_pressure_meV_per_GPa": null, "gap_slope_with_log_volume_eV": null, "least_direct_gap_slope_with_log_volume_eV": null, "hydrostatic_bulk_modulus_GPa": 31.9}, "structure": {"cell": {"a": 14.189, "b": 7.396, "c": 6.879, "beta": 109.14}, "sites": [["Bi", "4i", 0.2465, 0, 0.8342], ["Sn", "2a", 0, 0, 0], ["Sn", "4h", 0, 0.2629, 0.5], ["S", "4i", 0.1079, 0, 0.4242], ["S", "4i", 0.3973, 0, 0.593], ["S", "8j", 0.1205, 0.2501, 0.8791]], "relaxed_in": "r²SCAN+rVV10", "starting_structure": "a calculated one from the Alexandria database"}, "ground_state": {"method": "r²SCAN+rVV10", "program": "dft", "energy_above_hull_meV_per_atom": 114, "band_gap_eV": 0.11, "band_gap_with_spin_orbit_eV": 0.09, "magnetic_order": "none"}, "notes_on_the_results": {"notes": ["With 1% less and more volume (steps of 0.01 in ln V), and the shape and atoms relaxed, the pressure changes by +0.32 and −0.32 GPa, which is a bulk modulus of 31.9 GPa. Each 1% of volume changes a by 0.45%, b by 0.11% and c by 0.60%, and the angles too.", "The r²SCAN+rVV10 gap falls under 0.05 eV, which counts as none, when squeezed, so no slope is given. From the squeezed cell to the stretched one, the conduction bands begin 0.017, 0.108 and 0.192 eV above the top of the valence bands.", "Its elastic constants didn't settle whether the structure is mechanically stable, and these results are for it with its symmetry kept."]}, "run_times": {"this_property": ["r²SCAN+rVV10 relaxation in a fixed cell, 9 runs (13 atoms, 120 k-points): from 10 s (1 step) to 36 s (7 steps) on 16 vCPUs (AMD EPYC), summing to 3.3 min.", "r²SCAN+rVV10 single point with band energies, 3 runs (13 atoms): from 11 s (72 k-points, bands at 119 k-points) to 16 s (120 k-points, bands at 201 k-points) on 16 vCPUs (AMD EPYC), summing to 41 s.", "Together these used 64 vCPU-minutes."]}}